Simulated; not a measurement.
{"formula": "CsRb2YF6", "space_group": "C2/m", "property": "spin–orbit splittings at the band edges", "method": {"name": "r²SCAN with spin–orbit coupling", "program": "dft", "known_error": "In our tests on 11 semiconductors with no atom heavier than tellurium, r²SCAN's split-off energies were typically 5% under the measured ones (in Carrier and Wei, arXiv:cond-mat/0403409), while its gaps are usually too narrow, and its spin splittings have had only one test against measurement (Sakano et al., arXiv:1205.3005)."}, "notes": ["The bands, and so the gap, were made self-consistent with spin–orbit coupling, with no atom moved.", "The crystal has an inversion, which with time reversal keeps every level twofold, so no band's spins are split.", "Coordinates of k are in the reciprocal axes of the conventional cell.", "The remaining notes are on the crystal's structure and ground state.", "The gap of a halide in r²SCAN is typically 25 to 35% too narrow, by our tests."], "structure": {"cell": {"a": 11.502, "b": 6.742, "c": 6.876, "beta": 122.83}, "sites": [["Cs", "2a", 0, 0, 0], ["Rb", "4i", 0.2444, 0, 0.7196], ["Y", "2d", 0, 0.5, 0.5], ["F", "4i", 0.3018, 0, 0.1681], ["F", "8j", 0.0791, 0.275, 0.3743]], "relaxed_in": "r²SCAN", "starting_structure": "a calculated one from the Alexandria database"}, "values": {"r²SCAN_gap_without_the_coupling_eV": 6.75, "r²SCAN_gap_with_the_coupling_eV": 6.74, "valence_top_at": "zone-boundary point k = (0, 0, 0.5)", "conduction_bottom_at": "Γ", "valence_spin_splitting_meV": 0, "valence_spin_splitting_coefficient_α_eV_Å": 0, "conduction_spin_splitting_meV": 0, "conduction_spin_splitting_coefficient_α_eV_Å": 0}, "ground_state": {"method": "r²SCAN", "program": "dft", "energy_above_hull_meV_per_atom": 32, "magnetic_order": "none"}, "notes_on_the_results": {"notes": ["Without the coupling, neither edge is a threefold level that lies clear of the other bands, so no split-off energy is given.", "The remaining notes are on the crystal's structure and ground state.", "The crystal's relaxation began in space group P-1 with 10 atoms in the primitive cell, and ended within 0.03 Å of the higher symmetry of space group C2/m."]}, "run_times": {"this_property": ["r²SCAN+SOC single point with band energies (10 atoms, 48 k-points, with a search for the band edges over many further k-points): 12 s on 16 vCPUs (Intel Xeon)."]}}